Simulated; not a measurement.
{"formula": "LaMgAuIn", "space_group": "F-43m", "property": "plasma frequency and Fermi velocity", "method": {"name": "r²SCAN", "program": "The DFT code and BoltzTraP2 26.3.1", "known_error": "In our tests on 28 metals, its plasma frequencies missed the measured ones by 13% in the median and were mostly too high, most of all in the magnets Fe and FeSn, at 1.7 and 2.6 times the measured."}, "notes": ["BoltzTraP2 interpolated the bands from 195 irreducible k-points. The sums over the Fermi surface are at 300 K, without spin–orbit coupling. The plasma frequency is Drude's, unscreened. All electrons are taken to have one mean free path λ, which isn't calculated. Correlations that make electrons heavier are left out."], "structure": {"cell": {"a": 7.323}, "sites": [["La", "4a", 0, 0, 0], ["Mg", "4b", 0.5, 0.5, 0.5], ["Au", "4c", 0.25, 0.25, 0.25], ["In", "4d", 0.75, 0.75, 0.75]], "relaxed_in": "r²SCAN", "starting_structure": "a calculated one from the Alexandria database"}, "values": {"plasma_frequency_eV": 5.23, "rms_fermi_velocity_1e5_m_per_s": 8.44, "resistivity_times_mean_free_path_1e-16_ohm_m2": 15.3}, "ground_state": {"method": "r²SCAN", "program": "dft", "energy_above_hull_meV_per_atom": 98, "magnetic_order": "none"}, "notes_on_the_results": {"notes": ["On their own k-mesh, these sums have 0.36 states per eV and atom at the Fermi level."]}, "run_times": {"this_property": ["r²SCAN single point with band energies, 5 runs (4 atoms, 432 k-points): from 9 s (bands at 35 k-points) to 24 s (bands at 320 k-points) on 4 vCPUs (AMD EPYC), summing to 79 s.", "BoltzTraP2, band interpolation and Boltzmann transport, 3 runs (4 atoms, 2 bands): from 6 s (35 irreducible k-points) to 7 s (84 irreducible k-points) on 4 vCPUs (AMD EPYC), summing to 19 s.", "Together these used 6.5 vCPU-minutes."]}}